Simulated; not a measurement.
{"material": "amorphous SiO₂/largely crystalline HfO₂ with an oxide layer of 75% Sc and 25% Zr", "family": "dipole layers between amorphous silica and largely crystalline hafnia", "design": {"dopant": "Sc", "codopant": "Zr", "share": 25}, "added_cations_1e14_per_cm2": {"Sc": 5.44, "Zr": 1.81}, "method": "Learned potentials made this structure. NEP89 quenched the two films, and PET-MAD relaxed them, and then, with every mass set to 25 u, melted the middle of the stack at 5000 K, held it at 3200 K for 4.5 ps, cooled it to 1400 K in 9 ps and then to 100 K, and relaxed it. r²SCAN at 500 eV (PAW, Γ point, dipole correction) then relaxed it for up to 12 steps, towards 0.12 eV/Å. Atoms tagged 0 stayed where the potentials put them, and those tagged 2 moved as one body. The undoped stacks' and crystalline oxides' values were calculated beforehand in the DFT code, with the same PAW files. A threshold shift is the vacuum step of a blank, which is the same stack with a layer of HfO₂, less this stack's.", "check_against_measurements": "This method missed its check: for six elements, differences between mean shifts were 0.32 V off, where 0.25 was allowed and predicting no change gives 0.44. That supports a large change's direction, and not its size. The other quantities are unchecked. Measured with Sc alone, in other stacks: −0.05 V for a whole film of its oxide, with fixed charge taken out (Adachi et al., ECS Transactions 11(4), 157, 2007). No measured shift was compared for Zr.", "limits": "There is no silicon channel, gate metal or fixed charge, and the layer was put at the interface by hand. The potentials have no explicit long-range electrostatics. PET-MAD's energies favour large dipoles more than r²SCAN's do, so it probably exaggerates differences between layers. The slab's free faces can set its gap. The melt's height is fixed by an assumed volume for each oxide, which the added thickness mostly repeats.", "note": "This is one small glass. Its step scatters from glass to glass by 0.6 to 1.2 V, depending on the layer, so only the mean of many is a prediction. A state's shares are as the DFT code divides it among the atoms, and another division would give other shares.", "zero_of_the_shifts": "The blank only adds HfO₂ to HfO₂, which should shift nothing, yet its vacuum step lies 0.26 ± 0.05 V from that of the stack with no layer, for an unknown cause. So the zero of these shifts is unsure by about that much, and those from the blank were mostly more negative than the measured ones. This layer's mean shift is negative from the blank and positive from the stack with no layer, so the calculation doesn't show which way it moves a threshold.", "threshold_shift_of_all_cells_V": {"mean": -0.124, "standard_error": 0.065, "cells": 127, "mean_from_the_stack_with_no_layer": 0.14}, "r2SCAN": {"vacuum_step_hafnia_less_silica_eV": -1.745, "slab_gap_eV": 4.405, "highest_filled_state_shares": {"O": 0.94, "Si": 0.0, "Hf": 0.02, "Sc": 0.02, "Zr": 0.01}, "lowest_empty_state_shares": {"O": 0.4, "Si": 0.0, "Hf": 0.59, "Sc": 0.01, "Zr": 0.01}, "threshold_shift_V": 0.152, "largest_force_left_eV_per_angstrom": 0.087, "dopants": {"Sc": {"effective_coordination_number": 4.55, "oxygen_bond_angstrom": 2.044, "share_of_its_oxygens_on_Si": 0.23, "share_of_its_oxygens_on_Hf": 0.55}, "Zr": {"effective_coordination_number": 4.63, "oxygen_bond_angstrom": 2.036, "share_of_its_oxygens_on_Si": 0.3, "share_of_its_oxygens_on_Hf": 0.3}}, "Si_O_Si_bridges": 45, "oxygens_on_one_Si": 6, "O_O_bonds": 0}, "structure_from_the_learned_potentials": {"cell_angstrom": [10.5, 10.5, 29.0], "elements": "O O O Si O O Si O O Si Si Si O O Si Si O Si O Si O Si Si Si O O Si O Si O O O Si Si O O Si O O Si O O Si O O O O O O O O O O Si O Si Si O O Si O O O O O O O O Si O O O O O O O Hf Hf Hf Hf Hf Hf O Hf O Hf O O O O Hf O Hf O O O Hf O O Hf O O O O O O Hf Hf O O O O Hf Hf O O O O O O O O O O Hf O O O O O Hf Hf Hf Hf O Hf O Hf O O O O O Hf Sc O O O O Sc O Sc O Zr O O Sc Sc O O O Zr O O Sc", "tags": "100100001000001110111101111100100010100001000010111100110001100001110101211222212111111212221122221122111111212121212111212221212211222212121221111111111111111111111", "positions_angstrom": [[2.794, 9.167, 12.607], [1.394, 6.51, 7.657], [8.62, 4.161, 5.4], [0.673, 6.246, 11.022], [8.257, 10.079, 8.939], [5.277, 7.773, 5.871], [3.845, 8.242, 6.439], [9.301, 0.424, 6.838], [4.826, 8.436, 10.332], [4.896, 7.31, 9.15], [1.675, 0.043, 9.025], [8.517, 4.153, 8.528], [9.757, 8.275, 7.571], [2.667, 0.768, 7.988], [8.281, 10.016, 10.567], [7.04, 2.364, 11.254], [5.726, 2.289, 12.23], [6.628, 7.547, 6.725], [4.534, 5.938, 9.969], [2.27, 0.158, 12.223], [4.074, 2.055, 10.142], [7.344, 7.208, 13.287], [4.367, 3.67, 6.442], [5.775, 8.726, 11.619], [9.614, 9.737, 11.444], [10.244, 5.014, 11.515], [8.635, 4.913, 11.439], [0.938, 7.296, 12.248], [2.022, 5.938, 6.274], [6.277, 7.185, 8.292], [7.909, 8.728, 13.613], [3.202, 4.806, 6.308], [3.911, 0.792, 6.978], [8.727, 9.536, 7.489], [6.498, 2.739, 9.762], [3.847, 7.892, 8.043], [2.356, 7.651, 13.024], [3.892, 2.138, 6.02], [4.679, 3.568, 8.032], [0.535, 7.675, 8.377], [0.061, 2.708, 6.568], [8.03, 3.477, 11.893], [7.195, 4.681, 6.07], [7.486, 8.92, 6.657], [1.434, 8.998, 8.621], [0.747, 5.16, 5.558], [5.908, 7.397, 12.579], [3.81, 9.864, 6.197], [0.022, 7.064, 9.79], [7.73, 0.938, 11.123], [7.241, 8.843, 10.922], [3.236, 1.458, 12.539], [7.202, 4.192, 7.608], [10.064, 4.243, 6.219], [8.138, 6.142, 12.358], [3.517, 5.531, 11.191], [5.148, 2.332, 8.96], [7.341, 6.294, 6.009], [0.371, 0.977, 8.824], [4.185, 2.474, 11.704], [2.001, 0.145, 10.62], [2.702, 7.331, 5.685], [9.688, 4.899, 7.671], [8.979, 2.593, 8.644], [5.714, 4.137, 5.592], [2.043, 5.549, 10.525], [3.846, 4.06, 11.801], [8.248, 4.997, 9.869], [9.943, 1.676, 7.693], [3.429, 6.581, 12.428], [5.21, 1.019, 7.973], [2.114, 7.538, 14.604], [10.05, 0.752, 23.6], [3.184, 2.923, 15.46], [8.211, 1.599, 17.654], [1.3, 3.146, 21.584], [3.053, 4.563, 22.066], [1.3, 1.9, 23.172], [8.306, 7.145, 23.175], [10.265, 5.488, 18.195], [6.552, 4.564, 22.065], [8.318, 2.93, 19.39], [4.576, 4.117, 18.022], [8.246, 8.149, 19.439], [10.099, 9.534, 19.914], [3.109, 0.218, 18.031], [4.703, 6.676, 17.967], [8.312, 8.394, 21.593], [8.456, 4.458, 17.949], [1.302, 5.673, 21.785], [10.053, 9.809, 22.078], [1.304, 8.395, 21.592], [1.357, 2.826, 19.462], [9.984, 7.006, 19.47], [10.056, 8.441, 23.555], [3.052, 8.443, 23.548], [8.301, 1.898, 23.17], [3.05, 3.195, 23.541], [1.529, 6.816, 17.867], [6.406, 5.55, 18.199], [10.051, 3.194, 23.546], [4.801, 0.425, 21.782], [1.164, 9.383, 17.771], [2.912, 0.128, 16.056], [6.645, 9.547, 19.831], [6.35, 4.597, 16.337], [4.797, 8.114, 19.505], [3.057, 5.557, 18.478], [4.803, 5.677, 21.777], [1.444, 1.517, 17.817], [6.549, 3.194, 23.536], [7.722, 7.023, 17.578], [3.05, 9.811, 22.075], [6.586, 0.173, 18.035], [3.056, 6.0, 23.594], [6.551, 4.258, 19.838], [8.304, 0.421, 21.786], [10.087, 4.233, 19.932], [3.036, 6.992, 19.88], [3.144, 1.7, 19.612], [3.051, 0.755, 23.597], [6.53, 6.996, 19.782], [1.299, 0.423, 21.787], [4.799, 3.151, 21.582], [6.551, 9.812, 22.074], [6.599, 1.712, 19.577], [6.553, 6.001, 23.593], [8.469, 9.493, 17.879], [8.307, 3.145, 21.584], [8.304, 5.674, 21.782], [10.121, 0.383, 17.96], [4.848, 2.767, 19.527], [4.8, 1.9, 23.166], [4.804, 7.147, 23.172], [10.052, 5.999, 23.598], [10.053, 4.56, 22.07], [6.757, 9.9, 16.015], [1.303, 7.146, 23.177], [3.027, 4.24, 20.01], [6.554, 8.443, 23.546], [2.944, 9.519, 19.836], [4.802, 8.399, 21.59], [6.549, 0.754, 23.594], [1.271, 8.234, 19.487], [6.459, 0.153, 14.111], [1.399, 4.275, 18.022], [4.906, 1.54, 17.669], [4.826, 9.51, 18.052], [9.995, 6.253, 16.335], [8.279, 5.157, 15.804], [10.036, 1.761, 19.478], [0.905, 7.794, 16.084], [6.308, 1.917, 15.156], [9.718, 9.934, 13.464], [10.244, 0.968, 15.987], [5.458, 9.979, 12.555], [1.75, 1.468, 15.445], [8.05, 8.356, 15.967], [8.39, 0.792, 13.866], [1.066, 0.435, 13.33], [9.073, 3.648, 15.034], [4.982, 3.007, 16.148], [7.376, 6.678, 14.814], [9.93, 8.833, 15.237], [8.481, 1.952, 15.549]]}, "structure_after_r2SCAN": {"cell_angstrom": [10.5, 10.5, 29.0], "elements": "O O O Si O O Si O O Si Si Si O O Si Si O Si O Si O Si Si Si O O Si O Si O O O Si Si O O Si O O Si O O Si O O O O O O O O O O Si O Si Si O O Si O O O O O O O O Si O O O O O O O Hf Hf Hf Hf Hf Hf O Hf O Hf O O O O Hf O Hf O O O Hf O O Hf O O O O O O Hf Hf O O O O Hf Hf O O O O O O O O O O Hf O O O O O Hf Hf Hf Hf O Hf O Hf O O O O O Hf Sc O O O O Sc O Sc O Zr O O Sc Sc O O O Zr O O Sc", "tags": "100100001000001110111101111100100010100001000010111100110001100001110101211222212111111212221122221122111111212121212111212221212211222212121221111111111111111111111", "positions_angstrom": [[2.86, 9.09, 12.53], [1.394, 6.51, 7.657], [8.62, 4.161, 5.4], [0.716, 6.189, 10.98], [8.257, 10.079, 8.939], [5.277, 7.773, 5.871], [3.845, 8.242, 6.439], [9.301, 0.424, 6.838], [4.811, 8.43, 10.317], [4.896, 7.31, 9.15], [1.675, 0.043, 9.025], [8.517, 4.153, 8.528], [9.757, 8.275, 7.571], [2.667, 0.768, 7.988], [8.296, 9.972, 10.552], [7.062, 2.314, 11.23], [5.754, 2.26, 12.209], [6.628, 7.547, 6.725], [4.564, 5.906, 9.919], [2.356, 0.089, 12.177], [4.081, 2.027, 10.132], [7.37, 7.13, 13.197], [4.367, 3.67, 6.442], [5.799, 8.678, 11.57], [9.649, 9.676, 11.386], [10.293, 4.949, 11.466], [8.687, 4.842, 11.402], [1.004, 7.223, 12.217], [2.022, 5.938, 6.274], [6.277, 7.185, 8.292], [7.959, 8.632, 13.53], [3.202, 4.806, 6.308], [3.911, 0.792, 6.978], [8.727, 9.536, 7.489], [6.511, 2.713, 9.75], [3.847, 7.892, 8.043], [2.443, 7.573, 12.95], [3.892, 2.138, 6.02], [4.679, 3.568, 8.032], [0.535, 7.675, 8.377], [0.061, 2.708, 6.568], [8.08, 3.41, 11.849], [7.195, 4.681, 6.07], [7.486, 8.92, 6.657], [1.434, 8.998, 8.621], [0.747, 5.16, 5.558], [5.936, 7.334, 12.505], [3.81, 9.864, 6.197], [0.042, 7.039, 9.786], [7.724, 0.877, 11.123], [7.264, 8.784, 10.883], [3.29, 1.398, 12.524], [7.202, 4.192, 7.608], [10.064, 4.243, 6.219], [8.197, 6.078, 12.302], [3.55, 5.464, 11.119], [5.148, 2.332, 8.96], [7.341, 6.294, 6.009], [0.371, 0.977, 8.824], [4.216, 2.433, 11.689], [2.039, 0.13, 10.599], [2.702, 7.331, 5.685], [9.688, 4.899, 7.671], [8.979, 2.593, 8.644], [5.714, 4.137, 5.592], [2.074, 5.485, 10.462], [3.87, 4.015, 11.774], [8.247, 4.991, 9.861], [9.943, 1.676, 7.693], [3.502, 6.518, 12.34], [5.21, 1.019, 7.973], [2.287, 7.41, 14.526], [10.19, 0.438, 23.353], [3.282, 2.783, 15.295], [8.348, 1.343, 17.453], [1.441, 2.832, 21.337], [3.193, 4.249, 21.818], [1.441, 1.586, 22.924], [8.446, 6.831, 22.928], [10.398, 5.211, 17.956], [6.693, 4.25, 21.817], [8.457, 2.656, 19.15], [4.723, 3.862, 17.799], [8.374, 7.862, 19.206], [10.246, 9.246, 19.677], [3.26, -0.037, 17.782], [4.838, 6.41, 17.739], [8.452, 8.08, 21.345], [8.591, 4.187, 17.698], [1.442, 5.359, 21.537], [10.194, 9.495, 21.831], [1.444, 8.081, 21.344], [1.494, 2.548, 19.216], [10.112, 6.724, 19.23], [10.197, 8.127, 23.307], [3.192, 8.129, 23.301], [8.442, 1.584, 22.923], [3.19, 2.882, 23.293], [1.654, 6.542, 17.651], [6.543, 5.288, 17.984], [10.191, 2.88, 23.298], [4.941, 0.111, 21.534], [1.279, 9.114, 17.521], [3.054, -0.049, 15.821], [6.773, 9.254, 19.599], [6.487, 4.383, 16.109], [4.926, 7.832, 19.259], [3.189, 5.287, 18.243], [4.944, 5.363, 21.53], [1.572, 1.254, 17.581], [6.69, 2.88, 23.288], [7.854, 6.772, 17.384], [3.19, 9.497, 21.827], [6.707, -0.073, 17.836], [3.197, 5.686, 23.346], [6.694, 3.97, 19.598], [8.444, 0.107, 21.538], [10.226, 3.95, 19.684], [3.171, 6.697, 19.652], [3.28, 1.415, 19.374], [3.192, 0.441, 23.349], [6.657, 6.708, 19.572], [1.44, 0.109, 21.54], [4.939, 2.837, 21.334], [6.692, 9.498, 21.826], [6.734, 1.436, 19.374], [6.694, 5.687, 23.345], [8.608, 9.238, 17.669], [8.448, 2.832, 21.336], [8.445, 5.36, 21.534], [10.249, 0.121, 17.719], [4.982, 2.489, 19.287], [4.94, 1.587, 22.918], [4.945, 6.833, 22.924], [10.193, 5.685, 23.35], [10.194, 4.246, 21.822], [6.856, 9.693, 15.867], [1.444, 6.832, 22.929], [3.169, 3.948, 19.76], [6.695, 8.129, 23.298], [3.073, 9.227, 19.582], [4.943, 8.085, 21.342], [6.69, 0.44, 23.347], [1.401, 7.958, 19.247], [6.583, -0.017, 14.003], [1.53, 3.999, 17.778], [5.045, 1.297, 17.445], [4.958, 9.254, 17.83], [10.096, 6.037, 16.13], [8.394, 4.988, 15.56], [10.178, 1.48, 19.246], [0.995, 7.575, 15.927], [6.464, 1.728, 15.022], [9.83, 9.818, 13.393], [10.353, 0.749, 15.761], [5.465, 9.927, 12.491], [1.87, 1.31, 15.263], [8.161, 8.165, 15.812], [8.491, 0.658, 13.729], [1.145, 0.345, 13.264], [9.226, 3.487, 14.816], [5.098, 2.823, 15.932], [7.392, 6.553, 14.701], [10.03, 8.62, 15.079], [8.605, 1.812, 15.382]]}, "run_times": ["melt and quench of 2 cells with the learned potential PET-MAD, 64 runs (165 atoms): 1,986 to 4,777 s each on 4 vCPUs (AMD EPYC, Intel Xeon).", "r²SCAN relaxation, 128 runs (165 atoms): 116 to 967 s each on 16 vCPUs (AMD EPYC, Intel Xeon).", "HSE06 single point, 4 runs (165 atoms): 430 to 681 s each on 16 vCPUs (AMD EPYC)."]}